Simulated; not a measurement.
{"fragment": "SiHCl3", "formula": "SiHCl3", "face": "CoSi₂(110)", "about": "Part of a network of reactions for the thermal atomic layer deposition of CoSi2 on itself. The slab was cut from the crystal at rev-vdW-DF2's lattice (a = 5.349 Å), and is 7.6 Å thick, with its lowest 60% of atoms held and Co and Si outermost. In rev-vdW-DF2 its surface energy is 16% above that of the lowest face that was tried, (111), at chemical potentials midway between those of the film's equilibria with its two neighbouring solids. In rev-vdW-DF2's tests of this slab with Cl, CO and an adatom, a finer k-mesh than the energies' moved an energy of adsorption by up to 0.03 eV (1.8%), a wider cell (where the site was the same) by 0.02 eV (1.3%), and more held layers by 0.03 eV (1.8%), where the percentages are of those energies' mean size.", "method": "Plane-wave PAW DFT. rev-vdW-DF2 made the structures and vibrations, from starts that learned potentials proposed, and r²SCAN+rVV10, optB88-vdW and RPBE are single points on those structures. optB88-vdW is close kin to rev-vdW-DF2, so their agreement shows little, and RPBE has no dispersion, so it binds large fragments too weakly. A star marks what is adsorbed. Each fragment is alone in its cell on a clean face, where a film that grows is crowded and rough. Energies are electronic, with no zero-point energy unless they say so. The slab is Co30Si60, with its lowest 54 atoms held, in a cell of 1.21 nm² by 25 Å, with a dipole correction. Its k-mesh is 2×2 shifted for structures and 3×3 shifted for energies, which are extrapolated from a Gaussian smearing of 0.2 eV. Each energy had a search for lower electronic states. rev-vdW-DF2's also tested for a magnet, and the other methods have spin only where it found one. Free molecules and solids were relaxed in rev-vdW-DF2 too, in cells and meshes of their own, and each method has one cutoff for them and the slab. Atoms count as bonded within 1.22 times the sum of their covalent radii plus 0.1 Å, and hollows of different stacking aren't told apart. Wavenumbers are with the slab held still, so by the reduced mass the stretch of a bond to one of its atoms is too low, by up to about half where that atom is much the lighter.", "search": "The learned potential PET-MAD relaxed 112 starts, which were made by bringing the free molecule down onto the face, so a form that lies behind a barrier isn't among them. It then tried 64 changes to the lowest. Another learned potential relaxed 144 more starts. DFT relaxed 5 of the proposed structures.", "known_errors": ["Against 9 binding energies of H, O and small molecules on Ru, Rh and Ir, derived from measurements, the mean absolute error was 0.33 eV (29% of the mean size) in rev-vdW-DF2, 0.49 (43%) in r²SCAN+rVV10, 0.33 (29%) in optB88-vdW and 0.29 (25%) in RPBE. In rev-vdW-DF2, all of them were too strong. RPBE's error is mostly that of NH₃ and two alkanes, which it binds too weakly or not at all. In rev-vdW-DF2, 7 differences between them of over 0.2 eV (0.61 on average) were 25% off, and 100% had the right sign. So rev-vdW-DF2 missed our pass mark (0.2 eV and 25%, with differences under 50% off and 85% right in sign). Trends between faces are barely tested. No measured case had a halogen, a precursor or a large ligand, or was on Mo or a compound.", "A random 75 early fragments were searched again, about three times as hard and from another seed. In rev-vdW-DF2 that found a state over 0.1 eV lower (3% of a mean formation energy) in 6 of them, by at most 0.8 eV. The larger ones among them had had about 50 to 65 starts on PET-MAD, where later ones have 112."], "first_starts_that_became_something_else_on_PET-MAD": {"SiCl3* + H*": 12}, "adsorption_energy_eV": {"reaction": "SiHCl3(g) → SiHCl3*", "rev-vdW-DF2": -0.43, "r²SCAN+rVV10": -0.48, "optB88-vdW": -0.53, "RPBE": 0.24, "range": "0.77 eV, 183% of their mean size (0.10 eV without RPBE)", "signs": "differ, but only by RPBE's"}, "formation_energy_eV": {"reaction": "3 HCl(g) + SiH4(g) → SiHCl3* + 3 H2(g)", "rev-vdW-DF2": -2.85, "r²SCAN+rVV10": -3.01, "optB88-vdW": -3.02, "RPBE": -1.9, "range": "1.12 eV, 42% of their mean size (0.17 eV without RPBE)", "signs": "agree"}, "desorption": {"about": "Whole, by detailed balance with an ideal gas, assuming that every collision sticks with no barrier, on 15 sites a nm². It may react sooner. The adsorbate's atoms vibrate harmonically on a rigid slab, with imaginary modes and those under 50 cm⁻¹ raised to that, which understates the entropy of what is loosely bound.", "°C": [200, 300, 400], "rev-vdW-DF2_zero_point_change_on_adsorbing_eV": 0.01, "free_energy_of_adsorption_at_10_Pa_eV": {"rev-vdW-DF2": [0.77, 1.01, 1.25], "r²SCAN+rVV10": [0.73, 0.97, 1.2], "optB88-vdW": [0.68, 0.92, 1.15]}, "log10_rate_constant_per_s": {"rev-vdW-DF2": [12.1, 12.7, 13.1], "r²SCAN+rVV10": [11.6, 12.3, 12.7], "optB88-vdW": [11.1, 11.9, 12.4], "range": [1.0, 0.8, 0.7]}, "unbound_at_this_structure_or_too_weakly_bound_for_a_rate_in": ["RPBE"]}, "in_rev-vdW-DF2": {"bonded": "Cl to 1 Co", "bonds_to_the_slab_Å": {"Cl1–Co(s)": [2.57]}, "own_bonds_Å": {"Cl1–Si2": 2.09, "Si2–H3": 1.48, "Si2–Cl4": 2.04, "Si2–Cl5": 2.04}, "bader_charge_e": -0.02, "bader_charges_e": {"Cl1": -0.72, "Si2": 2.77, "H3": -0.62, "Cl4": -0.73, "Cl5": -0.72}, "work_function_eV": {"clean": 5.09, "with_it": 4.88}, "d_band_centre_of_the_bonded_atoms_when_clean_eV": -1.17, "largest_move_of_a_slab_atom_Å": 0.12, "wavenumbers_cm-1": "15 26 31 49 54 84 164 168 230 446 532 575 736 745 2219", "structure_Å": "Cl1 0.00 0.00 2.69; Si2 -1.94 -0.18 3.45; H3 -2.75 -0.95 2.49; Cl4 -2.69 1.69 3.75; Cl5 -1.79 -1.17 5.23; Co(s) -0.17 0.01 0.12"}, "doubts": ["Some of these results are doubtful; see the notes after them."], "notes_on_the_results": {"doubts": ["In DFT 1 of its 5 starts didn't stay whole, and the lowest of those became SiCl3* + H*, so this minimum may be a high and short-lived one, whose energy is no guide to how strongly the face binds it."]}, "run_times": ["a search for a fragment's poses with the learned potential PET-MAD (95 atoms): 813 s on 16 vCPUs (AMD EPYC).", "relaxations with a learned potential, and not DFT (95 atoms): 17 s on one shared H100.", "rev-vdW-DF2 relaxation of a slab, 6 runs (90 to 95 atoms): 25 to 475 s each on 16 vCPUs (AMD EPYC, Intel Xeon).", "rev-vdW-DF2 single point on a slab, with a search for lower electronic states, 3 runs (90 to 95 atoms): 59 to 799 s each on 16 vCPUs (AMD EPYC, Intel Xeon).", "r²SCAN+rVV10 single point on a slab, with a search for lower electronic states, 2 runs (90 to 95 atoms): 132 to 587 s each on 16 vCPUs (AMD EPYC, Intel Xeon).", "optB88-vdW single point on a slab, with a search for lower electronic states, 2 runs (90 to 95 atoms): 143 to 154 s each on 16 vCPUs (Intel Xeon).", "RPBE single point on a slab, with a search for lower electronic states, 2 runs (90 to 95 atoms): 35 to 38 s each on 16 vCPUs (AMD EPYC, Intel Xeon).", "rev-vdW-DF2 force constants of an adsorbate by finite differences in the DFT code (95 atoms): 475 s on 16 vCPUs (Intel Xeon)."]}